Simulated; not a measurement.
{"formula": "KLiAgCl3", "space_group": "P2_1/m", "property": "electric field gradients and quadrupole couplings", "method": {"name": "r²SCAN+rVV10", "program": "dft", "known_error": "In our tests on 74 crystals, 83 quadrupole couplings of various elements lay typically 10% from the measured ones, and within 25% four times in five, though small ones can be far off."}, "notes": ["The gradients are for atoms at rest. Vzz is the tensor's principal value of largest size. A coupling is the size of eQVzz/h, for the isotope's tabulated quadrupole moment Q (Stone, IAEA, INDC(NDS)-0833, 2021). A site's number counts its element's sites in the structure's order.", "The remaining notes are on the crystal's structure and ground state.", "r²SCAN+rVV10 puts Cu's and Ag's filled d levels too high, so such a compound's gap is typically 1 to 2 eV too narrow, and can close."], "caution": "Some of these results are doubtful; see the notes after them.", "structure": {"cell": {"a": 7.946, "b": 4.016, "c": 9.198, "beta": 108.89}, "sites": [["K", "2e", 0.2025, 0.25, 0.2426], ["Li", "2e", 0.1461, 0.25, 0.6263], ["Ag", "2e", 0.6335, 0.25, 0.0924], ["Cl", "2e", 0.122, 0.25, 0.8793], ["Cl", "2e", 0.5148, 0.25, 0.7863], ["Cl", "2e", 0.8149, 0.25, 0.4944]], "relaxed_in": "r²SCAN+rVV10", "starting_structure": "a calculated one from the Alexandria database"}, "values": {"sites": {"K": {"Vzz_1e21_V_per_m2": 0.29, "asymmetry": 0.64, "isotope": "39K", "quadrupole_coupling_size_MHz": 0.428, "highest_NQR_line_MHz": 0.228}, "Li": {"Vzz_1e21_V_per_m2": 0.037, "asymmetry": 0.27, "isotope": "7Li", "quadrupole_coupling_size_MHz": 0.036, "highest_NQR_line_MHz": 0.018}, "Ag": {"Vzz_1e21_V_per_m2": 3.79, "asymmetry": 0.18}, "Cl1": {"Vzz_1e21_V_per_m2": -2.53, "asymmetry": 0.96, "Vzz_axis": "at 29° to its shortest bond (to Li)", "isotope": "35Cl", "quadrupole_coupling_size_MHz": 5.0, "highest_NQR_line_MHz": 2.86}, "Cl2": {"Vzz_1e21_V_per_m2": 3.55, "asymmetry": 0.93, "Vzz_axis": "along c", "isotope": "35Cl", "quadrupole_coupling_size_MHz": 7.01, "highest_NQR_line_MHz": 3.98}, "Cl3": {"Vzz_1e21_V_per_m2": -2.39, "asymmetry": 0.47, "Vzz_axis": "towards a neighbouring Li", "isotope": "35Cl", "quadrupole_coupling_size_MHz": 4.72, "highest_NQR_line_MHz": 2.45}}}, "ground_state": {"method": "r²SCAN+rVV10", "program": "dft", "energy_above_hull_meV_per_atom": 29, "magnetic_order": "none"}, "notes_on_the_results": {"notes": ["By Löwdin's projections, Cl1's p orbital along the axis of Vzz holds 1.93 electrons, and the two across it 1.89 each on average; Cl2's p orbital along the axis of Vzz holds 1.85 electrons, and the two across it 1.90 each on average; Cl3's p orbital along the axis of Vzz holds 1.94 electrons, and the two across it 1.92 each on average. These counts move charge from anions to cations, so they compare only between sites with like neighbours, and to about 0.03 electron. In our tests an imbalance of under 0.2 electron followed the gradient poorly.", "Where the asymmetry is near 1, Vzz's sign and axis say little."]}, "run_times": {"this_property": ["r²SCAN+rVV10 single point with electric field gradients (12 atoms, 144 k-points): 7 s on 16 vCPUs (Intel Xeon).", "r²SCAN+rVV10 single point (12 atoms, 144 k-points): 17 s on 16 vCPUs (Intel Xeon).", "Together these used 6.4 vCPU-minutes."]}}